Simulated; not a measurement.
{"material": "Fd-3m HfW₂(111) on P-6m2 WN(0001)", "family": "joints between two conductors", "design": {"substrate": "WN", "film": "HfW2", "fit": 1}, "method": "One abrupt interface between two stoichiometric slabs in vacuum, at 0 K, with the film strained to the substrate. Indices are on the axes of each space group's standard setting. Each crystal was relaxed beforehand in r²SCAN+rVV10 in VASP. The learned potential PET-MAD ranked its faces and endings, and with D3 chose the arrangement, and but for magnetic metals and some other magnets set the film's thinning and inner displacements and each slab's far face, which DFT holds as they are. r²SCAN+rVV10 in our DFT code (PAW, 480 eV, dipole correction) relaxed up to 6 Å on each side of the interface, and the same atoms of each slab alone, for up to three pairs of endings. The values are those of the pair with the highest work of separation less the cost of its two cuts, which is the potential's less what the bare slabs gain in DFT.", "check_against_measurements": {"summary": "The works were compared with published values for 30 pairs. The 6 pairs of solid elements, whose values rest on estimated surface energies, were 0.27 J/m² off (root mean square), but the 24 of a metal on a carbide, nitride or boride, mostly measured as liquid drops and then raised by 28% (the median by which the solid metals' calculated surface energies exceed their liquids' measured surface tensions), were 1.3 J/m² too high on average, and their differences hardly beat predicting none (1.15 against 1.26 J/m²). The work functions of 41 faces, nearly all of elements, were 0.31 eV off, and 0.11 eV too low on average. Works between other compounds, and the distance, are unchecked. About a fifth of the library was added after this comparison: most of its magnets, ordered alloys and semimetals, every crystal of over 24 atoms, and those with Pr, Nd or a noble gas.", "properties": {"work of separation": {"bar": "missed, with an error in a change of 1.18 J/m², against a bar of 0.45 and 1.44 for predicting no change", "least_change_taken_as_resolved": "1.45 J/m²"}, "contact potential": {"bar": "missed, with an error in a change of 0.41 eV, against a bar of 0.30 and 0.82 for predicting no change", "least_change_taken_as_resolved": "0.45 eV"}}}, "warnings": ["Nothing tests how far the two crystals would react in time, or whether this interface could be grown. Other faces, endings or oxygen contents can give very different values."], "caution": "Some of these results are doubtful; see the notes after them.", "substrate": {"formula": "WN", "space_group": "P-6m2", "lattice_lengths_A": [2.845, 2.845, 2.888], "face": "(0001)", "cells_in_the_ending": 1, "outer_planes_before_relaxing": "W, N at 1.4 Å, W at 2.9 Å", "on_the_relaxed_bare_face": "each element's outermost atom lies at a depth of 0.0 Å for W and 1.4 Å for N", "bare_work_function_eV": 5.28}, "film": {"formula": "HfW2", "space_group": "Fd-3m", "lattice_lengths_A": [7.558, 7.558, 7.558], "face": "(111)", "cells_in_the_ending": 1, "outer_planes_before_relaxing": "W₃, Hf at 1.6 Å, W at 2.2 Å, Hf at 2.7 Å", "on_the_relaxed_bare_face": "each element's outermost atom lies at a depth of 0.0 Å for W and 1.6 Å for Hf", "note": "The lattice lengths are the unstrained crystal's, and the bare levels the strained film's.", "bare_work_function_eV": 5.46}, "fit": "4 cells of HfW₂(111) on 13 of WN(0001), with [01-1] along [7-5-20], in 91.1 Å² and 176 atoms; the film is strained by −4.0% and −4.0% in the plane and +2.8% along its normal", "values": {"work_of_separation_J_per_m2": 6.74, "shortest_distance_across_A": 2.59, "contact_potential_eV": 0.18}, "standard_errors": {}, "definitions": {"work_of_separation_J_per_m2": "The energy to part the interface into two relaxed slabs, with the film still strained.", "shortest_distance_across_A": "The shortest distance between an atom of the substrate and one of the film.", "contact_potential_eV": "The film's work function less the substrate's, on the bare faces that join."}, "search": ["the learned potential PET-MAD, with D3's dispersion, relaxed 96 placings of 6 pairs of endings, and has a work of separation of 6.44 J/m² for this one", "WN ends, before relaxing and in one cell of its face, in W, N at 1.4 Å, W at 2.9 Å", "HfW₂ ends, before relaxing and in one cell of its face, in W₃, Hf at 1.6 Å, W at 2.2 Å, Hf at 2.7 Å"], "other_endings": ["in the same DFT with HfW₂ ending in Hf, W at 0.5 Å, Hf at 1.1 Å, W₃ at 2.7 Å, which ranks 0.85 J/m² behind: contact potential −1.37 eV and work of separation 5.87 J/m², with a bare work function of 3.92 eV for HfW₂ and W–W nearest across (its joined cell's furthest atom, of W, moved 0.79 Å; less sure, for the start of a reaction or of mixing)", "in the same DFT with WN ending in N, W at 1.4 Å, N at 2.9 Å and HfW₂ ending in Hf, W at 0.5 Å, Hf at 1.1 Å, W₃ at 2.7 Å, which ranks 1.80 J/m² behind: contact potential −3.21 eV and work of separation 4.96 J/m², with a bare work function of 7.13 eV for WN, a bare work function of 3.92 eV for HfW₂ and Hf–N nearest across (its joined cell's furthest atom, of Hf, moved 0.36 Å)"], "bonding": "shortest distance across 2.59 Å (W–W, the film's atom first); contacts within 1.17 times their covalent radii and 0.7 Å of both atoms' shortest: W–W 40.6 per nm² at 2.59–3.32 Å, Hf–W 1.1 per nm² at 3.04 Å", "structure": {"cell_A": [[-2.845, 9.855, 0.0], [-7.112, -7.391, 0.0], [0.0, 0.0, 38.4]], "symbols": "N W N W N W N W N W N W N W N W N W N W N W N W N W N W N W N W N W N W N W N W N W N W N W N W N W N W N W N W N W N W N W N W N W N W N W N W N W N W N W N W N W N W N W N W N W N W N W N W N W N W N W N W Hf W Hf W W W Hf W Hf W W W Hf W Hf W W W Hf W Hf W W W Hf W Hf W W W Hf W Hf W W W Hf W Hf W W W Hf W Hf W W W Hf W Hf W W W Hf W Hf W W W Hf W Hf W W W Hf W Hf W W W", "substrate_atoms": 104, "positions_from_the_learned_potential_A": [[-5.68, -3.28, 7.31], [-5.68, -4.92, 8.44], [-5.69, -3.28, 9.97], [-5.69, -4.93, 11.34], [-5.68, -3.29, 12.74], [-5.66, -4.93, 14.18], [-5.66, -3.27, 15.49], [-5.64, -4.81, 17.04], [-7.11, -0.82, 7.31], [-7.11, -2.46, 8.44], [-7.11, -0.82, 9.97], [-7.11, -2.46, 11.34], [-7.12, -0.81, 12.74], [-7.11, -2.47, 14.24], [-7.14, -0.81, 15.49], [-7.12, -2.47, 18.19], [-8.53, 1.65, 7.31], [-8.53, 0.0, 8.44], [-8.53, 1.64, 9.97], [-8.53, 0.0, 11.34], [-8.54, 1.65, 12.76], [-8.55, 0.0, 14.18], [-8.55, 1.61, 15.6], [-8.59, -0.11, 17.04], [-4.26, -0.82, 7.31], [-4.26, -2.46, 8.44], [-4.26, -0.82, 9.97], [-4.27, -2.46, 11.34], [-4.26, -0.81, 12.76], [-4.26, -2.46, 14.18], [-4.31, -0.79, 15.57], [-4.33, -2.37, 17.05], [-5.68, 1.65, 7.31], [-5.68, 0.0, 8.44], [-5.69, 1.64, 9.97], [-5.69, 0.0, 11.34], [-5.69, 1.65, 12.77], [-5.71, 0.02, 14.18], [-5.7, 1.66, 15.61], [-5.82, -0.02, 17.03], [-7.11, 4.11, 7.31], [-7.11, 2.47, 8.44], [-7.11, 4.11, 9.97], [-7.11, 2.47, 11.34], [-7.1, 4.1, 12.77], [-7.12, 2.47, 14.22], [-7.09, 4.1, 15.61], [-7.15, 2.44, 17.1], [-2.84, 1.65, 7.31], [-2.84, 0.0, 8.44], [-2.84, 1.64, 9.97], [-2.84, 0.0, 11.34], [-2.85, 1.63, 12.76], [-2.83, -0.01, 14.25], [-2.82, 1.64, 15.6], [-2.92, 0.02, 17.13], [-4.26, 4.11, 7.31], [-4.26, 2.47, 8.44], [-4.26, 4.11, 9.97], [-4.27, 2.47, 11.34], [-4.27, 4.1, 12.77], [-4.27, 2.46, 14.22], [-4.29, 4.08, 15.62], [-4.23, 2.43, 17.1], [-5.68, 6.57, 7.31], [-5.68, 4.93, 8.44], [-5.69, 6.57, 9.97], [-5.69, 4.93, 11.34], [-5.68, 6.57, 12.76], [-5.69, 4.92, 14.22], [-5.71, 6.59, 15.6], [-5.69, 4.97, 17.1], [-7.11, -5.74, 7.31], [-9.95, 2.47, 8.44], [-7.11, -5.75, 9.97], [-7.11, -7.39, 11.34], [-7.11, -5.76, 12.76], [-2.86, 9.83, 14.25], [-7.06, -5.74, 15.57], [-9.89, 2.51, 17.14], [-1.42, 4.11, 7.31], [-1.42, 2.47, 8.44], [-1.42, 4.11, 9.97], [-1.42, 2.47, 11.34], [-1.43, 4.1, 12.75], [-1.43, 2.45, 14.18], [-1.43, 4.07, 15.49], [-1.32, 2.46, 17.05], [-2.84, 6.57, 7.31], [-2.84, 4.93, 8.44], [-2.84, 6.57, 9.97], [-2.84, 4.93, 11.34], [-2.86, 6.57, 12.76], [-2.86, 4.89, 14.18], [-2.86, 6.51, 15.57], [-2.77, 4.82, 17.03], [-1.42, -0.82, 7.31], [-4.26, 7.4, 8.44], [-1.42, -0.82, 9.97], [-4.27, 7.39, 11.34], [-1.42, -0.82, 12.79], [-4.28, 7.41, 14.25], [-1.43, -0.83, 15.75], [-4.25, 7.3, 17.14], [-7.12, -2.46, 31.09], [-0.72, 2.06, 30.67], [-2.85, 4.11, 30.11], [-5.7, -2.05, 28.43], [-7.48, -3.9, 28.44], [-8.19, -1.44, 28.43], [-2.86, 4.11, 26.75], [-7.12, -2.47, 26.2], [-0.72, 2.05, 25.64], [-1.43, 4.52, 23.95], [-3.21, 2.68, 23.95], [-6.06, -3.5, 23.95], [-0.75, 2.06, 22.25], [-2.88, 4.16, 21.7], [-7.12, -2.46, 21.15], [-4.4, 3.99, 19.38], [-2.46, 5.77, 19.47], [-1.98, 3.19, 19.47], [-4.99, 6.17, 31.09], [-5.7, 3.29, 30.67], [-4.99, -4.51, 30.11], [-3.57, 6.57, 28.43], [-5.35, 4.72, 28.44], [-3.21, -2.67, 28.43], [-4.99, -4.52, 26.75], [-4.99, 6.16, 26.2], [-5.7, 3.28, 25.64], [-6.42, 5.74, 23.95], [-8.19, 3.9, 23.95], [-3.92, 5.13, 23.95], [-5.7, 3.28, 22.25], [-5.03, -4.57, 21.7], [-4.98, 6.16, 21.21], [-6.63, -5.01, 19.47], [-4.63, -3.3, 19.47], [-6.96, 4.05, 19.38], [-8.54, 2.47, 31.09], [-2.14, 6.99, 30.67], [-1.43, -0.81, 30.11], [-7.12, 2.87, 28.43], [-8.9, 1.03, 28.44], [-6.77, -6.36, 28.43], [-1.43, -0.82, 26.75], [-8.55, 2.46, 26.2], [-2.15, 6.98, 25.64], [-2.85, 9.44, 23.96], [-4.63, 7.59, 23.96], [-7.47, 1.43, 23.95], [-2.12, 7.0, 22.25], [-1.43, -0.82, 21.74], [-8.55, 2.46, 21.2], [-2.76, -1.48, 19.45], [-1.34, 0.66, 19.44], [-3.05, 8.21, 19.44], [-3.56, 1.24, 31.09], [-4.27, -1.64, 30.67], [-6.41, 0.42, 30.11], [-2.14, 1.64, 28.43], [-3.92, -0.21, 28.44], [-4.63, 2.26, 28.43], [-6.41, 0.41, 26.75], [-3.57, 1.23, 26.2], [-4.28, -1.64, 25.64], [-4.99, 0.82, 23.95], [-6.76, -1.03, 23.95], [-2.5, 0.21, 23.96], [-4.27, -1.67, 22.26], [-6.35, 0.4, 21.7], [-3.56, 1.22, 21.21], [-7.64, 0.11, 19.47], [-5.73, 1.81, 19.38], [-5.16, -0.76, 19.47]], "relaxed_positions_A": [[-5.68, -3.28, 7.31], [-5.68, -4.92, 8.44], [-5.69, -3.28, 9.97], [-5.69, -4.93, 11.34], [-5.68, -3.28, 12.76], [-5.66, -4.91, 14.2], [-5.66, -3.26, 15.49], [-5.62, -4.81, 17.04], [-7.11, -0.82, 7.31], [-7.11, -2.46, 8.44], [-7.11, -0.82, 9.97], [-7.11, -2.46, 11.34], [-7.11, -0.81, 12.76], [-7.11, -2.46, 14.23], [-7.13, -0.8, 15.49], [-7.12, -2.46, 18.16], [-8.53, 1.65, 7.31], [-8.53, 0.0, 8.44], [-8.53, 1.64, 9.97], [-8.53, 0.0, 11.34], [-8.54, 1.66, 12.77], [-8.54, 0.01, 14.2], [-8.54, 1.62, 15.62], [-8.57, -0.11, 17.06], [-4.26, -0.82, 7.31], [-4.26, -2.46, 8.44], [-4.26, -0.82, 9.97], [-4.27, -2.46, 11.34], [-4.26, -0.81, 12.78], [-4.26, -2.46, 14.19], [-4.28, -0.76, 15.6], [-4.33, -2.35, 17.06], [-5.68, 1.65, 7.31], [-5.68, 0.0, 8.44], [-5.69, 1.64, 9.97], [-5.69, 0.0, 11.34], [-5.69, 1.66, 12.78], [-5.71, 0.03, 14.19], [-5.69, 1.67, 15.63], [-5.82, 0.01, 17.04], [-7.11, 4.11, 7.31], [-7.11, 2.47, 8.44], [-7.11, 4.11, 9.97], [-7.11, 2.47, 11.34], [-7.1, 4.11, 12.78], [-7.11, 2.46, 14.23], [-7.09, 4.1, 15.62], [-7.13, 2.45, 17.12], [-2.84, 1.65, 7.31], [-2.84, 0.0, 8.44], [-2.84, 1.64, 9.97], [-2.84, 0.0, 11.34], [-2.85, 1.64, 12.77], [-2.82, 0.01, 14.25], [-2.8, 1.67, 15.61], [-2.9, 0.03, 17.14], [-4.26, 4.11, 7.31], [-4.26, 2.47, 8.44], [-4.26, 4.11, 9.97], [-4.27, 2.47, 11.34], [-4.27, 4.1, 12.78], [-4.25, 2.47, 14.24], [-4.28, 4.1, 15.63], [-4.22, 2.44, 17.12], [-5.68, 6.57, 7.31], [-5.68, 4.93, 8.44], [-5.69, 6.57, 9.97], [-5.69, 4.93, 11.34], [-5.68, 6.57, 12.78], [-5.69, 4.94, 14.23], [-5.71, 6.6, 15.61], [-5.69, 4.97, 17.11], [-7.11, -5.74, 7.31], [-9.95, 2.47, 8.44], [-7.11, -5.75, 9.97], [-7.11, -7.39, 11.34], [-7.11, -5.75, 12.78], [-2.86, 9.84, 14.26], [-7.06, -5.75, 15.61], [-9.9, 2.51, 17.14], [-1.42, 4.11, 7.31], [-1.42, 2.47, 8.44], [-1.42, 4.11, 9.97], [-1.42, 2.47, 11.34], [-1.43, 4.11, 12.76], [-1.42, 2.47, 14.19], [-1.42, 4.09, 15.49], [-1.28, 2.51, 17.06], [-2.84, 6.57, 7.31], [-2.84, 4.93, 8.44], [-2.84, 6.57, 9.97], [-2.84, 4.93, 11.34], [-2.85, 6.58, 12.78], [-2.85, 4.91, 14.2], [-2.87, 6.54, 15.61], [-2.78, 4.82, 17.04], [-1.42, -0.82, 7.31], [-4.26, 7.4, 8.44], [-1.42, -0.82, 9.97], [-4.27, 7.39, 11.34], [-1.42, -0.81, 12.79], [-4.27, 7.42, 14.25], [-1.42, -0.82, 15.76], [-4.25, 7.33, 17.15], [-7.12, -2.45, 31.16], [-0.71, 2.06, 30.73], [-2.85, 4.12, 30.17], [-5.7, -2.05, 28.5], [-7.47, -3.9, 28.5], [-8.18, -1.43, 28.5], [-2.85, 4.11, 26.81], [-7.12, -2.46, 26.27], [-0.72, 2.06, 25.71], [-1.43, 4.53, 24.0], [-3.21, 2.68, 24.01], [-6.05, -3.49, 24.0], [-0.74, 2.07, 22.31], [-2.87, 4.15, 21.74], [-7.12, -2.47, 21.2], [-4.38, 3.97, 19.42], [-2.47, 5.75, 19.48], [-1.96, 3.18, 19.47], [-4.98, 6.17, 31.16], [-5.69, 3.3, 30.73], [-4.98, -4.5, 30.17], [-3.56, 6.57, 28.5], [-5.34, 4.73, 28.5], [-3.21, -2.66, 28.5], [-4.99, -4.51, 26.81], [-4.98, 6.16, 26.27], [-5.7, 3.29, 25.71], [-6.41, 5.75, 24.01], [-8.19, 3.9, 24.0], [-3.92, 5.14, 24.0], [-5.7, 3.29, 22.32], [-5.01, -4.55, 21.74], [-4.98, 6.17, 21.22], [-6.59, -5.02, 19.47], [-4.63, -3.27, 19.47], [-6.94, 4.09, 19.43], [-8.54, 2.48, 31.16], [-2.14, 6.99, 30.73], [-1.43, -0.81, 30.17], [-7.12, 2.88, 28.5], [-8.9, 1.03, 28.5], [-6.76, -6.36, 28.5], [-1.43, -0.82, 26.81], [-8.54, 2.47, 26.27], [-2.14, 6.98, 25.71], [-2.85, 9.45, 24.01], [-4.63, 7.6, 24.01], [-7.47, 1.44, 24.01], [-2.11, 7.0, 22.3], [-1.43, -0.82, 21.77], [-8.54, 2.46, 21.23], [-2.78, -1.45, 19.46], [-1.31, 0.66, 19.44], [-3.06, 8.19, 19.44], [-3.56, 1.24, 31.16], [-4.27, -1.63, 30.73], [-6.4, 0.42, 30.17], [-2.14, 1.65, 28.5], [-3.92, -0.2, 28.5], [-4.63, 2.26, 28.5], [-6.41, 0.41, 26.81], [-3.56, 1.23, 26.27], [-4.27, -1.64, 25.71], [-4.98, 0.83, 24.01], [-6.76, -1.03, 24.0], [-2.5, 0.21, 24.01], [-4.27, -1.66, 22.3], [-6.36, 0.4, 21.75], [-3.56, 1.23, 21.22], [-7.66, 0.12, 19.47], [-5.77, 1.82, 19.43], [-5.17, -0.72, 19.47]], "largest_force_eV_per_A": 0.048}, "notes_on_the_results": {"warnings": ["The crystals have begun to react or mix, and the values include that. These atoms have lost at least half of their shortest bonds to their own crystal, and are bonded to the other: 1 W of WN (from N to W)."]}, "run_times": ["structure search with the learned potential PET-MAD and D3 (176 atoms): 454 s on 16 vCPUs (AMD EPYC).", "r²SCAN+rVV10 relaxation of a slab in our DFT code, 7 runs (72 to 176 atoms): 57 to 629 s each on 16 vCPUs (AMD EPYC, Intel Xeon).", "r²SCAN+rVV10 single point of a slab in our DFT code, 3 runs (176 atoms): 268 to 458 s each on 60 vCPUs (Intel Xeon).", "r²SCAN+rVV10 single point of a slab in our DFT code, 4 runs (72 to 104 atoms): 69 to 138 s each on 16 vCPUs (AMD EPYC)."]}